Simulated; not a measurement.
{"formula": "Mg14CoFeO16", "space_group": "Pmmm", "property": "magnetic ordering temperature, exchange couplings and magnons", "method": {"name": "r²SCAN linear response, with a classical Monte Carlo", "program": "The DFT code and UppASD 6.0.2"}, "notes": ["The spins are turned slightly, with all the electrons free to relax, and the energy is mapped on E = −Σ J e·e over pairs of unit vectors, so a positive J favours parallel spins.", "The magnons are from linear spin-wave theory without anisotropy.", "The response leaves out the U with which the crystal was relaxed.", "The Curie–Weiss temperature is much rougher than an ordering temperature, and can have the wrong sign where couplings compete.", "A coupling's neighbours are the number of such pairs that an atom of its first site has, on average.", "The remaining notes are on the crystal's structure and ground state.", "In our tests on oxides, the gap in r²SCAN with a U missed measured ones by 0.5 eV on average, and was about as often too wide as too narrow.", "r²SCAN+U can choose the wrong magnetic order, or give one to a crystal that really has none."], "caution": "Some of these results are doubtful; see the notes after them.", "values": {"neel_temperature_K": 114, "mean_field_temperature_K": 266, "curie_weiss_temperature_K": -242, "model_keeps_the_order": true, "magnon_bandwidth_meV": 47, "fastest_magnon_speed_km_per_s": 21, "slowest_magnon_speed_km_per_s": 0.54, "mean_spins_with_what_they_induce_μB": {"Co": 2.91, "Fe": 3.9}, "chief_couplings": [{"pair": "Co–Co", "distance_Å": 4.2, "neighbours": 2, "spins": "opposed", "J_meV": -20.5}, {"pair": "Fe–Fe", "distance_Å": 4.2, "neighbours": 2, "spins": "opposed", "J_meV": -23.5}, {"pair": "Fe–Fe", "distance_Å": 8.45, "neighbours": 2, "spins": "parallel", "J_meV": 0.7}, {"pair": "Fe–Fe", "distance_Å": 8.45, "neighbours": 2, "spins": "parallel", "J_meV": 0.0}, {"pair": "Co–Fe", "distance_Å": 4.23, "neighbours": 2, "spins": "opposed", "J_meV": -10.8}, {"pair": "Co–Fe", "distance_Å": 5.96, "neighbours": 2, "spins": "parallel", "J_meV": 0.24}, {"pair": "Co–Fe", "distance_Å": 5.96, "neighbours": 2, "spins": "parallel", "J_meV": 0.11}]}, "structure": {"cell": {"a": 4.204, "b": 8.45, "c": 8.452}, "sites": [["Mg", "1a", 0, 0, 0], ["Mg", "1e", 0, 0.5, 0], ["Mg", "2o", 0.5, 0.2495, 0], ["Mg", "2p", 0.5, 0.2472, 0.5], ["Mg", "2s", 0.5, 0, 0.2499], ["Mg", "2t", 0.5, 0.5, 0.2476], ["Mg", "4u", 0, 0.2499, 0.2502], ["Co", "1c", 0, 0, 0.5], ["Fe", "1g", 0, 0.5, 0.5], ["O", "1b", 0.5, 0, 0], ["O", "1d", 0.5, 0, 0.5], ["O", "1f", 0.5, 0.5, 0], ["O", "1h", 0.5, 0.5, 0.5], ["O", "2m", 0, 0.2496, 0], ["O", "2n", 0, 0.2467, 0.5], ["O", "2q", 0, 0, 0.2459], ["O", "2r", 0, 0.5, 0.244], ["O", "4v", 0.5, 0.2502, 0.2511]], "relaxed_in": "r²SCAN+U (U = 2.3 eV on Co and 2.5 eV on Fe)", "starting_structure": "a calculated one from the Materials Project"}, "ground_state": {"method": "r²SCAN+U", "program": "dft", "energy_above_hull_meV_per_atom": 10, "magnetic_order": "antiferromagnetic"}, "notes_on_the_results": {"notes": ["In this calculation it is an insulator.", "All of one atom's couplings add up to: Co +65.5, Fe +71.6 meV. In such a sum each counts as positive where it favours this order. The model fades them out between 7 and 14 Å, and each sum is of the faded ones, though the chief couplings are given whole. In the model, parallel spins lie 66 meV per spin above this order, with the structure held.", "In the model this order is stable against every small turn, so no spiral, canting or other order lies lower.", "In one direction its order has next to no stiffness, since its layers or chains are hardly coupled or since couplings cancel, and a lone layer or chain of such spins never quite orders. So the Monte Carlo's figure is only an estimate: the temperature at which the order spreads across the finite sample that was simulated, or across one of its layers. Whether and where the real crystal orders would depend on its anisotropy and on quantum fluctuations, which are left out.", "The response is on a k-mesh of 48 points, with a smearing of 0.05 eV.", "With the same couplings, quantum spins that all had one S would have mean-field and Curie–Weiss temperatures (S + 1)/S times as large as these classical ones. But the model's moments differ in size, and if the real spins do too, no such factor holds.", "For Cr, Mn, Fe and Ni, r²SCAN's couplings are usually too strong (judging by Alaei et al., arXiv:2504.15764). Classical spins order too low, which partly hides that in the temperature.", "The remaining notes are on the crystal's structure and ground state.", "The lowest calculated mixture of competing phases rests on the fitted energy of Co, with which that metal's compounds are usually off by 0.1 eV for each of its atoms, and seldom by over 0.3. Alloys and other metal-rich compounds of Co are left out in r²SCAN+U, and one of them might lower the mixture."]}, "run_times": {"this_property": ["r²SCAN single point (64 atoms, 36 k-points, spin-polarised, light settings): 53 s on 16 vCPUs (AMD EPYC).", "r²SCAN single point with exchange couplings (64 atoms, 48 k-points, spin-polarised): 20 min on 16 vCPUs (Intel Xeon).", "UppASD, classical Heisenberg Monte Carlo temperature scan with the model's ground state and spin waves (4 spins and 156 couplings per cell, supercells of some thousands of spins): 3.0 min on 2 vCPUs (AMD EPYC).", "Together these used 5.6 vCPU-hours."]}}